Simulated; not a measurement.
{"formula": "Cm4Po3S4", "space_group": "C2/m", "property": "orbital make-up of the electronic states", "method": {"name": "r²SCAN+rVV10, with Löwdin's projections of the states", "program": "our DFT code", "known_error": "In our tests on 61 crystals, our DFT code and VASP agreed within 0.05 eV on a centre and 1 point on a share nine times in ten, but another choice of orbitals often changes a share by 10 to 60% of itself, and typically moves a centre by 0.1 eV, or by 0.3 for an early metal's d and 0.7 for a metal's p."}, "notes": ["Our DFT code projects the states on free atoms' orbitals, made orthogonal by Löwdin's method, and our own script averages over energy, so counts and shares are approximate.", "A shell's centre is the mean energy of the middle 80% of its filled states, over all its element's atoms, and its marks are the means around their 10% and 90% points. Its count includes its share of the bonds, so a formally empty shell has one too.", "Energies are from the valence-band top, and states are counted down to −12 eV, or −17 for Cm 6d, Po 6p and S 3p. A shell may have gaps between its marks, so its centre is a mean and needn't be a level. Weight in a distant band can pull a mark far out, and the centre too.", "In reality the 5f states of Cm are much changed by spin–orbit coupling and by correlation, which are left out, so their figures are only a rough guide.", "The shares of the highest filled and the lowest empty state are means over any states that are degenerate with them. Those within 0.3 eV can differ, since a flatter band nearby can outweigh that state.", "The rest of the states lies in shells that aren't named, such as most elements' outer s, or in no orbital, as between the atoms. Most metals' empty p shells aren't projected on, so their neighbours' counts and shares take in part of that weight.", "The d shell of Cm is wide enough to take in part of the neighbours' states, so its weight in the filled states can be too high.", "These states are calculated without spin–orbit coupling, which would split Po 6p, and could mix or swap the make-up of the band edges.", "The remaining notes are on the crystal's structure and ground state.", "Nearly all the compounds of Cm and Po from which the hull is built are copies of like elements' compounds, so a missing competing phase is likelier than usual.", "The ground state's two gaps alone don't show whether spin–orbit coupling has inverted the bands.", "Without spin–orbit coupling, the gap in r²SCAN+rVV10 of a compound of Pb, Bi or Po can be far wider than the real one, as it is in PbTe and Bi₂Te₃.", "With spin–orbit coupling a gap in r²SCAN+rVV10 is usually too narrow, unless the bands are inverted, so it needn't be nearer the real one than the gap without.", "r²SCAN+rVV10 can choose the wrong magnetic order, or give one to a crystal that really has none."], "values": {"filled_shells": {"Cm 6d": {"electrons_per_atom": 1.9, "centre_eV": null, "lower_mark_eV": null, "upper_mark_eV": -1.0}, "Cm 5f": {"electrons_per_atom": 7.1, "centre_eV": -2.89, "lower_mark_eV": -3.3, "upper_mark_eV": -2.2}, "Po 6p": {"electrons_per_atom": 4.3, "centre_eV": -1.71, "lower_mark_eV": -3.5, "upper_mark_eV": -0.4}, "S 3p": {"electrons_per_atom": 4.6, "centre_eV": -2.64, "lower_mark_eV": -4.0, "upper_mark_eV": -1.0}}, "shares_within_0.3_eV_of_the_valence_band_top_percent": {"Po 6p": 74, "Cm 6d": 9, "S 3p": 8, "Cm 5f": 5, "the rest": 2}, "shares_within_0.3_eV_of_the_conduction_band_bottom_percent": {"Po 6p": 67, "Cm 6d": 14, "Cm 5f": 11, "S 3p": 1, "the rest": 7}, "shares_of_the_highest_filled_state_percent": {"Po 6p": 78, "Cm 6d": 8, "S 3p": 6, "Cm 5f": 5, "the rest": 3}, "shares_of_the_lowest_empty_state_percent": {"Po 6p": 73, "Cm 6d": 15, "Cm 5f": 4, "S 3p": 1, "the rest": 7}}, "structure": {"cell": {"a": 6.842, "b": 14.326, "c": 6.819, "beta": 101.48}, "sites": [["Cm", "8j", 0.2375, 0.3391, 0.7437], ["Po", "2a", 0, 0, 0], ["Po", "4i", 0.3587, 0, 0.6431], ["S", "4g", 0, 0.2768, 0], ["S", "4h", 0, 0.2149, 0.5]], "relaxed_in": "r²SCAN+rVV10", "starting_structure": "a guess, made by putting other elements into another crystal's structure, with its cell estimated from like compounds, by learned potentials and a fit to DFT's volumes"}, "ground_state": {"method": "r²SCAN+rVV10", "program": "our DFT code", "energy_above_hull_meV_per_atom": 3, "magnetic_order": "antiferromagnetic"}, "notes_on_the_results": {"notes": ["Part of Cm 6d lies far down, among the s bands, which pull its lower mark down to −12.2 eV, and can pull its centre too, which comes out at −3.72 eV, so neither is given as a value."]}, "run_times": {"this_property": ["Our DFT code, r²SCAN+rVV10 single point with density of states (11 atoms, 4×4×4 k-mesh, 9×9×9 k-mesh for the density of states, spin-polarised): 3.6 min on 16 vCPUs (Intel Xeon)."]}}